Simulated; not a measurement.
{"formula": "La3SiN", "space_group": "P4/mbm", "property": "optical response and colour of a metal", "method": {"name": "r²SCAN+rVV10", "program": "dft", "known_error": "In our tests on 21 metals, its reflectance near 633 nm missed the measured one by 4 percentage points in the median, but by 19 to 28 in copper, TiN and AuAl₂, and in an earlier test by 38 in VN."}, "notes": ["The spectrum is that of independent particles, without local fields or spin–orbit coupling. The free electrons' damping isn't calculated, but taken as 0.1 eV. The transitions between bands are smeared by 0.1 eV, and their lifetimes, which would smooth peaks and dips, are left out.", "A reflectance is a flat surface's at normal incidence, and the colour is that of its mirror reflection in daylight. They and ε are means over polarisations. The film is free-standing and has that mean ε, and the sunlight is AM1.5G. The sphere is far smaller than the wavelength, and a value for a range is a mean over photon energy.", "These are the figures of the magnetic order that is given, and can change much with that order. The plasma energy and colour can be far off if the moments are false. r²SCAN+rVV10 misplaces the f levels of La, so the transitions from or to them are unreliable.", "The lowest plasmon is taken as the first energy at which ε₁ rises through zero with an ε₂ under 2, or under 5 if that zero is sharp. The strongest peak of energy loss can lie far higher. Over 8 eV ε₁ often grazes zero, so the plasmon can be many eV wide, and another zero could have counted. Its energy hasn't been tested against measurement."], "caution": "The crystal's structure or ground state is in some doubt; see the notes after the results.", "structure": {"cell": {"a": 6.928, "c": 5.189}, "sites": [["La", "2a", 0, 0, 0], ["La", "4h", 0.1899, 0.6899, 0.5], ["Si", "2d", 0, 0.5, 0], ["N", "2b", 0, 0, 0.5]], "relaxed_in": "r²SCAN+rVV10", "starting_structure": "a calculated one from the Alexandria database"}, "values": {"unscreened_plasma_energy_of_free_electrons_eV": 3.16, "least_unscreened_plasma_energy_over_polarisations_eV": 2.98, "polarisation_of_plasmon_and_onset": "along c", "lowest_plasmon_eV": 11.8, "interband_onset_eV": null, "reflectance_percent": {"450 nm": 45, "550 nm": 45, "633 nm": 43, "650 nm": 43}, "permittivity_at_633_nm": {"ε1": 4.6, "ε2": 14}, "interband_ε2": {"0.5 eV": 23, "0.75 eV": 22, "1 eV": 17, "1.25 eV": 17, "1.5 eV": 17, "2 eV": 13, "3 eV": 12, "5 eV": 6.8}, "colour_CIELAB": {"L*": 72, "a*": -3, "b*": -1, "C*": 3}, "sunlight_absorbed_by_an_opaque_piece_percent": 52, "daylight_through_a_10_nm_film_percent": 30, "width_of_hyperbolic_range_eV": 0.0, "absorption_of_a_small_sphere_in_water_um2_per_um3": {"400 to 700 nm": 16, "700 to 1350 nm": 7.3}, "mean_interband_ε2_from_800_to_2500_nm": 19}, "ground_state": {"method": "r²SCAN+rVV10", "program": "dft", "energy_above_hull_meV_per_atom": 24, "magnetic_order": "ferromagnetic", "kind_of_order_is_decided_in_this_method": false}, "notes_on_the_results": {"notes": ["The free electrons' plasma energy is 3.16 eV (3.0 across c and 3.5 along c). The plasmon is given for light polarised along c, where the crystal conducts best. That polarisation's ε₁ first rises through zero at 0.78 eV, but with an ε₂ of 19 that is too damped to count as a plasmon. The lowest zero that is sharp, or has little loss, is the plasmon at 11.80 eV.", "For light polarised along c, the ε₂ of the transitions between bands is already over 1 at 0.3 eV, the lowest energy that is looked at, so no onset is given. A clear window, in which it stays under 1 just above the plasmon, is looked for only where the plasmon lies under 5 eV.", "At 633 nm, depending on the polarisation, it reflects 41% across c and 45% along c, a contrast of 4 points.", "The absorption of a small sphere of it in water has no strong, clear peak between 0.5 and 5 eV, but rises to 65 μm² per μm³ by 5 eV. The sphere's plasmon needs ε₁ near −3.5 and a small ε₂.", "From 3.39 eV to 4.10 eV, ε₁ is negative for one polarisation and positive for another, and that is the widest of several such stretches. But to count as hyperbolic it has to be larger in size than ε₂ in both, and no such range is 0.05 eV wide. Within that stretch it comes nearest at 3.92 eV, where ε is −1.3 + 9.2i across c and 0.89 + 9.0i along c.", "The remaining notes are on the crystal's structure and ground state.", "The magnetic order is undecided, since the lowest states are too close to rank with confidence. DFT often gives a metal weak moments that the real one lacks, so this one's may not be real."]}, "run_times": {"this_property": ["r²SCAN+rVV10 single point with independent-particle optics (10 atoms, 350 k-points, 175-point k-mesh for the optics, 187 bands, k·p interpolation between the k-points, spin-polarised): 69 s on 16 vCPUs (AMD EPYC)."]}}